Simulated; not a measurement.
{"formula": "Cu4Si", "space_group": "I4/m", "property": "optical response and colour of a metal", "method": {"name": "r²SCAN", "program": "dft", "known_error": "In our tests on 21 metals, its reflectance near 633 nm missed the measured one by 4 percentage points in the median, but by 19 to 28 in copper, TiN and AuAl₂, and in an earlier test by 38 in VN."}, "notes": ["The spectrum is that of independent particles, without local fields or spin–orbit coupling. The free electrons' damping isn't calculated, but taken as 0.1 eV. The transitions between bands are smeared by 0.1 eV, and their lifetimes, which would smooth peaks and dips, are left out.", "A reflectance is a flat surface's at normal incidence, and the colour is that of its mirror reflection in daylight. They and ε are means over polarisations. The film is free-standing and has that mean ε, and the sunlight is AM1.5G. The sphere is far smaller than the wavelength, and a value for a range is a mean over photon energy. The dip is the lowest clear local minimum from 390 to 750 nm, and its place is only rough.", "r²SCAN puts the filled d bands of Cu too high, so any transitions from them begin too low, in a true metal by some tenths of an eV.", "The lowest plasmon is taken as the first energy at which ε₁ rises through zero with an ε₂ under 2, or under 5 if that zero is sharp. The strongest peak of energy loss can lie far higher. Over 8 eV ε₁ often grazes zero, so the plasmon can be many eV wide, and another zero could have counted. Its energy hasn't been tested against measurement."], "values": {"unscreened_plasma_energy_of_free_electrons_eV": 7.49, "least_unscreened_plasma_energy_over_polarisations_eV": 7.29, "polarisation_of_plasmon_and_onset": "none, as they are those of the mean ε", "lowest_plasmon_eV": 18.46, "interband_onset_eV": null, "reflectance_percent": {"450 nm": 52, "550 nm": 48, "633 nm": 69, "650 nm": 74}, "permittivity_at_633_nm": {"ε1": -8.4, "ε2": 6.7}, "dip_in_reflectance": {"wavelength_nm": 530, "reflectance_percent": 48}, "interband_ε2": {"0.5 eV": 88, "0.75 eV": 50, "1 eV": 25, "1.25 eV": 11, "1.5 eV": 7.0, "2 eV": 6.3, "3 eV": 12, "5 eV": 6.6}, "plasmonic_quality_−ε1/ε2_at_633_nm": 1.3, "colour_CIELAB": {"L*": 77, "a*": 11, "b*": 1, "C*": 11}, "sunlight_absorbed_by_an_opaque_piece_percent": 25, "daylight_through_a_10_nm_film_percent": 40, "width_of_hyperbolic_range_eV": 0.0, "absorption_of_a_small_sphere_in_water_um2_per_um3": {"400 to 700 nm": 23, "700 to 1350 nm": 2.1}, "mean_interband_ε2_from_800_to_2500_nm": 32}, "structure": {"cell": {"a": 5.626, "c": 3.653}, "sites": [["Cu", "8h", 0.1988, 0.3923, 0], ["Si", "2a", 0, 0, 0]], "relaxed_in": "r²SCAN", "starting_structure": "a calculated one from the Alexandria database"}, "ground_state": {"method": "r²SCAN", "program": "dft", "energy_above_hull_meV_per_atom": 32, "magnetic_order": "none"}, "notes_on_the_results": {"notes": ["The free electrons' plasma energy is 7.49 eV (7.6 across c and 7.3 along c). The mean ε₁ first rises through zero at 4.79 eV, but with an ε₂ of 6.5 that is too damped to count as a plasmon. The lowest zero that is sharp, or has little loss, is the plasmon at 18.46 eV.", "Up to 8 eV, the mean ε₂ of the transitions between bands has a local peak of 12 at 2.6 eV. It is already over 1 at 0.3 eV, the lowest energy that is looked at, so no onset is given. A clear window, in which it stays under 1 just above the plasmon, is looked for only where the plasmon lies under 5 eV.", "At 633 nm, depending on the polarisation, it reflects 70% across c and 65% along c, a contrast of 5 points.", "Between 0.5 and 5 eV, a small sphere of it in water absorbs with its most prominent peak at 2.10 eV, where its cross-section for each volume is 27 μm² per μm³ and ε is −4.3 + 7.9i for the polarisation that absorbs most. By 5 eV that cross-section has risen further, to 63. The sphere's plasmon needs ε₁ near −3.5 and a small ε₂.", "From 4.33 eV to 4.89 eV, ε₁ is negative for one polarisation and positive for another, and that is the widest of several such stretches. But to count as hyperbolic it has to be larger in size than ε₂ in both, and no such range is 0.05 eV wide. Within that stretch it comes nearest at 4.48 eV, where ε is −0.85 + 5.6i across c and 0.20 + 7.5i along c.", "The remaining notes are on the crystal's structure and ground state.", "The crystal lies 32 meV per atom above another structure of this formula, one from our own calculations in space group P2_13."]}, "run_times": {"this_property": ["r²SCAN single point with independent-particle optics (5 atoms, 1,215 k-points, 20 empty bands): 6.0 min on 4 vCPUs (AMD EPYC)."]}}